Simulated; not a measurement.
{"formula": "AgZnF4", "space_group": "P2_1/c", "property": "altermagnetism and spin splitting", "method": {"name": "r²SCAN", "program": "dft", "known_error": "Its classing of a given order agreed with a second analysis for all 137 antiferromagnets in our tests, so it is as sure as the calculated order and structure."}, "notes": ["These values belong to the calculated collinear order, which may well not be the real one, and another order would have others.", "The remaining notes are on the crystal's structure and ground state.", "r²SCAN can choose the wrong magnetic order, or give one to a crystal that really has none."], "caution": "The crystal's structure or ground state is in some doubt; see the notes after the results.", "structure": {"cell": {"a": 5.667, "b": 4.917, "c": 5.791, "beta": 106.8}, "sites": [["Ag", "2a", 0, 0, 0], ["Zn", "2d", 0.5, 0, 0.5], ["F", "4e", 0.1707, 0.1686, 0.4062], ["F", "4e", 0.3639, 0.6986, 0.6757]], "relaxed_in": "r²SCAN", "starting_structure": "a calculated one, made by putting other elements into a structure from the Materials Project or the Crystallography Open Database and relaxing it with the learned potential PET-OMat"}, "values": {"is_altermagnet": false, "largest_spin_moment_within_a_sphere_μB": 0.55, "best_other_order_less_best_altermagnet_meV_per_magnetic_atom": -4.2}, "ground_state": {"method": "r²SCAN", "program": "dft", "energy_above_hull_meV_per_atom": 29, "magnetic_order": "antiferromagnetic"}, "notes_on_the_results": {"notes": ["In the calculated order, spins are opposed in half of the Ag–Ag pairs at 3.80 Å and in none at 4.92 Å. The real crystal's pattern can be another.", "It isn't an altermagnet, since a translation takes one spin's atoms to the other's, which makes the two spins' bands the same at every k-point. Of the orders that were searched, the best altermagnet lies 4.2 meV per Ag higher. That compares the best order of each sort on the structure and k-points of the search's rougher runs, and so leaves out what each gains by relaxing.", "The remaining notes are on the crystal's structure and ground state.", "Started from a learned potential's guess instead, DFT relaxes the crystal into another form, with space group P2_1/c and 12.16 Å³ per atom, which is 3 meV per atom lower.", "Without a U, the gap in r²SCAN of a compound with moments on an open d shell can be several times too narrow."]}}